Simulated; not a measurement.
{"formula": "Rb3SmP2S8", "space_group": "P2_1", "property": "Pockels effect", "method": {"name": "r²SCAN perturbation theory for χ⁽²⁾, the Raman tensors and the Born charges, and r²SCAN+rVV10 finite displacements for the vibrations at Γ, in a clamped cell at 0 K and at low optical frequency", "program": "Our DFT code, with our own scripts for combining those by Veithen, Gonze and Ghosez's formula", "known_error": "In our tests on ten bulk crystals with gaps over 1.5 eV in r²SCAN, a main entry was typically 16% from the measured one and 0.6 to 1.3 times it, but three or four times off against films of AlN and GaN, and other entries were rougher."}, "notes": ["r is in Voigt's notation, with x, y and z along a, b and c. Symmetry gives the entries that aren't listed, and all change sign in the inverted crystal.", "Each largest value is over all polarisations of the light and directions of the field. The field's sense, which isn't given, is the one that makes r positive, and its parts' signs follow that.", "A field E changes the refractive index n by −n³rE/2.", "The electrons' and the ions' parts are given for the six largest entries only.", "The tests that give the known error had no compound of Sm.", "The remaining notes are on the crystal's structure and ground state.", "Sm is calculated as trivalent, with its 4f electrons held in the core, so their moment and levels are left out. Its PAW file is pslibrary's, regenerated with an added f projector that was set by agreement with VASP.", "Sm's empty 4f level may really lie below the conduction band, and narrow the gap.", "The gap in r²SCAN+rVV10 is usually too narrow, unless a real 4f level lies inside it."], "structure": {"cell": {"a": 9.624, "b": 6.758, "c": 11.373, "beta": 89.37}, "sites": [["Rb", "2a", 0.0995, -0.001, 0.347], ["Rb", "2a", 0.1348, 0.4961, 0.0878], ["Rb", "2a", 0.3421, 0.5, 0.5657], ["Sm", "2a", 0.3888, 0.9792, 0.8493], ["P", "2a", 0.1302, 0.0018, 0.6857], ["P", "2a", 0.4067, 0.0192, 0.1607], ["S", "2a", 0.0564, 0.5072, 0.3917], ["S", "2a", 0.1497, 0.7523, 0.7891], ["S", "2a", 0.1585, 0.242, 0.7938], ["S", "2a", 0.2302, 0.9987, 0.0633], ["S", "2a", 0.3039, 0.9975, 0.5805], ["S", "2a", 0.3981, 0.2592, 0.2695], ["S", "2a", 0.433, 0.5748, 0.9557], ["S", "2a", 0.4307, 0.7703, 0.2591]], "relaxed_in": "r²SCAN+rVV10", "starting_structure": "a calculated one from the Materials Project"}, "values": {"largest_r_pm_per_V": 0.67, "largest_n3r_pm_per_V": 4.89, "largest_n3r_over_the_permittivity_along_the_field_pm_per_V": 0.6, "of_the_largest_r": {"light_polarised": "at θ = 19° from z and φ = 180° from x", "field": "along b", "electrons_part_pm_per_V": 0.26, "ions_part_pm_per_V": 0.41, "clamped_permittivity_along_the_field": 8.11, "vibrations_that_give_most": [{"frequency_cm-1": 41, "part_pm_per_V": 0.55, "kinetic_energy": "69% on Rb and 22% on S"}]}, "r_pm_per_V": {"r32": -0.61, "r22": 0.37, "r52": 0.2, "r63": 0.11, "r12": -0.09, "r61": -0.08, "r41": 0.06, "r43": 0.06}, "electrons_parts_pm_per_V": {"r32": -0.18, "r22": 0.22, "r52": 0.16, "r63": 0.15, "r12": -0.04, "r61": -0.03}, "ions_parts_pm_per_V": {"r32": -0.43, "r22": 0.15, "r52": 0.04, "r63": -0.04, "r12": -0.05, "r61": -0.05}, "refractive_indices_for_light_polarised": {"at θ = 43° from z and φ = 180° from x": 1.911, "along b": 2.035, "at θ = 47° from z and φ = 0° from x": 2.047}}, "ground_state": {"method": "r²SCAN+rVV10", "program": "our DFT code", "energy_above_hull_meV_per_atom": 0, "magnetic_order_without_4f_moments": "none"}, "notes_on_the_results": {"notes": ["The electrons' response keeps r²SCAN's own gap, which is about 2.4 eV on its k-mesh, though a mesh can miss the band edges. The cell is clamped, as above its acoustic resonances, so the part that a piezoelectric strain adds is left out.", "An assumed error of 0.06 eV/Å² in the force constants could change the largest r by about 0.20 pm/V.", "The product n³r is largest for about the same light and field as r.", "The ratio of n³r to the clamped permittivity along the field is largest for about the same light and field as r."]}, "run_times": {"this_property": ["Our DFT code, r²SCAN DFPT Raman tensors and χ⁽²⁾ with their ground state (28 atoms, 24 k-points, 96-point k-mesh for the field's response in a reduced basis): 64 min on 16 vCPUs (Intel Xeon).", "Our DFT code, r²SCAN+rVV10 finite-difference Γ-point phonons with their ground state (28 atoms, 24 k-points): 1.7 h on 16 vCPUs (Intel Xeon).", "Our DFT code, r²SCAN DFPT permittivity and Born charges with their ground state (28 atoms, 24 k-points, 96-point k-mesh for the field's response in a reduced basis): 4.8 min on 16 vCPUs (AMD EPYC).", "Together these used 46 vCPU-hours."]}}